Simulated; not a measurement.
{"formula": "ZrAuZn", "space_group": "P-6m2", "property": "orbital make-up of the electronic states", "method": {"name": "r²SCAN, with Löwdin's projections of the states", "program": "our DFT code", "known_error": "In our tests on 61 crystals, our DFT code and VASP agreed within 0.05 eV on a centre and 1 point on a share nine times in ten, but another choice of orbitals often changes a share by 10 to 60% of itself, and typically moves a centre by 0.1 eV, or by 0.3 for an early metal's d and 0.7 for a metal's p."}, "notes": ["Our DFT code projects the states on free atoms' orbitals, made orthogonal by Löwdin's method, and our own script averages over energy, so counts and shares are approximate.", "A shell's centre is the mean energy of the middle 80% of its filled states, over all its element's atoms, and its marks are the means around their 10% and 90% points. Its count includes its share of the bonds, so a formally empty shell has one too.", "In our tests against measurement (in arXiv:1505.05245 and arXiv:2007.11150), r²SCAN put the d states of Zn and Cd 1.6 to 3.2 eV too high.", "Energies are from the Fermi level, and states are counted down to −12 eV, or −17 for Zr 4d and Zn 3d. A shell may have gaps between its marks, so its centre is a mean and needn't be a level. Weight in a distant band can pull a mark far out, and the centre too.", "Densities of states are of both spins, and are converged to about 5%, except beside narrow peaks and in dips. Those at the Fermi level are averaged over about 0.1 eV, so beside a steep edge they take in its tail.", "The rest of the states lies in shells that aren't named, such as most elements' outer s, or in no orbital, as between the atoms. Most metals' empty p shells aren't projected on, so their neighbours' counts and shares take in part of that weight.", "These states are calculated without spin–orbit coupling, which would split Au 5d."], "values": {"filled_shells": {"Zr 4d": {"electrons_per_atom": 3.4, "centre_eV": -2.16, "lower_mark_eV": -6.2, "upper_mark_eV": -0.3}, "Au 5d": {"electrons_per_atom": 9.6, "centre_eV": -5.25, "lower_mark_eV": -6.7, "upper_mark_eV": -3.8}, "Zn 3d": {"electrons_per_atom": 9.9, "centre_eV": -7.53, "lower_mark_eV": -7.8, "upper_mark_eV": -6.7}}, "states_at_the_fermi_level_per_eV_per_atom": 0.53, "mean_states_per_eV_per_atom_in_ranges_from_the_fermi_level": {"−1.5 to 0 eV": 0.64, "−0.3 to 0 eV": 0.58, "0 to 0.3 eV": 0.55, "0 to 1.5 eV": 0.53}, "shares_at_the_fermi_level_percent": {"Zr 4d": 63, "Au 5d": 6, "Zn 3d": 1, "the rest": 30}, "states_at_the_fermi_level_per_eV_per_atom_of_its_element": {"Zr 4d": 1.01, "Au 5d": 0.091, "Zn 3d": 0.011}}, "structure": {"cell": {"a": 4.522, "c": 2.994}, "sites": [["Zr", "1a", 0, 0, 0], ["Au", "1d", "1/3", "2/3", 0.5], ["Zn", "1f", "2/3", "1/3", 0.5]], "relaxed_in": "r²SCAN", "starting_structure": "a calculated one, made by putting other elements into a structure from the Materials Project or the Crystallography Open Database and relaxing it with the learned potential PET-OMat"}, "ground_state": {"method": "r²SCAN", "program": "our DFT code", "energy_above_hull_meV_per_atom": 34, "magnetic_order": "none"}, "notes_on_the_results": {"notes": ["Within 1.5 eV of the Fermi level the density of states, per eV and atom and averaged over about 0.1 eV, is highest (0.83) at −1.05 eV. It stays above half of that from −1.58 to +0.72 eV, which reaches beyond those 1.5 eV. Within 1.5 eV of the Fermi level it is lowest (0.27) at +0.85 eV.", "The remaining notes are on the crystal's structure and ground state.", "The crystal lies 34 meV per atom above another structure of this formula, one from Alexandria in space group P6_3/mmc."]}, "run_times": {"this_property": ["Our DFT code, r²SCAN single point with density of states (3 atoms, 972 k-points, 6,358-point k-mesh for the density of states): 26 s on 4 vCPUs (AMD EPYC)."]}}